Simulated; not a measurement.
{"film": "Ir", "face": "Ir(111)", "precursor": "IrCl(CO)3", "co_reactants": ["chd"], "abbreviations": {"chd": "1,3-cyclohexadiene, C6H8", "C6H6": "benzene, C6H6"}, "about": "A calculated cycle of thermal atomic layer deposition (ALD), in growth on one face of the film itself, so it says nothing of nucleation on another material. Its values are calculated, and use a measurement only where they say so. The precursor and the process may never have been tried, and volatility wasn't calculated. * marks an adsorbed species, (g) a gas and (s) a solid. Formulas show which atoms are joined, and no multiple bonds.", "caveat": "In rev-vdW-DF2's tests of this slab with Cl, CO and an adatom, a finer k-mesh than the energies' moved an energy of adsorption by up to 0.02 eV (1.0%), a wider cell (where the site was the same) by 0.05 eV (2.3%), and more held layers by 0.06 eV (2.9%), where the percentages are of those energies' mean size.", "series": ["Thermal ALD on Ir(111) with chd, in which the metal's precursor changes", "Thermal ALD on Ir(111) from IrCl(CO)3, in which the co-reactant changes", "Thermal ALD from IrCl(CO)3 and chd, in which the film or its face changes"], "conditions": "IrCl(CO)3 at 10 Pa for 2 s, then chd at 100 Pa for 10 s, each followed by 5 s in vacuum.", "method": {"slab": "The slab was cut from the crystal at rev-vdW-DF2's lattice (a = 3.859 Å), and is 11.1 Å thick, with its lowest 67% of atoms held.", "dft": "Plane-wave PAW DFT in our DFT code. Each adsorbed fragment and each step was calculated alone on a slab about 11 to 14 Å wide. Learned potentials proposed poses and paths, and rev-vdW-DF2 gave the structures and the adsorbates' harmonic vibrations. r²SCAN+rVV10, optB88-vdW and RPBE are single points on those. optB88-vdW is close kin to rev-vdW-DF2, so their agreement shows little. RPBE has no dispersion, and can leave a molecule unbound on those structures, which acts as a false barrier to its landing, so its kinetics means little for bulky precursors.", "network": "The steps were listed by rule: the loss of each ligand, the scissions of small fragments, chosen transfers of H and of ligands, and the ways to volatile products. A step outside that list may be faster. A metal complex or silane that any of our cycles doses is taken only in the pose in which it lands, even where a step makes it on the face. Some have a form that is lower by 0.2 to about 2 eV, so such a step can be far too slow. A larger ligand breaks down only by the one or two routes that a rough search with the learned potential PET-MAD found easiest, and takes H in one order. That choice matters: for one Ru precursor, adding other cycles' carbon fragments cut the growth 7 to 600 times, and the precursor's own deposition thousands of times.", "rates": "Harmonic transition-state theory, on the adsorbates' own modes less a saddle's lowest, with those under 50 cm⁻¹ raised to that, and ideal gases with their full entropy. There's no tunnelling, and equivalent paths count once. Diffusion and a molecule's landing in its adsorbed state are assumed to have no barrier. An atom joins or leaves a solid, with no barrier, as a bare adatom. On a flat face a lone one usually lies well above the solid, so the last ligand may leave more easily at a real step or island. A metal atom can also do so with one of the face's O, as at a kink, and in a further run with one halogen. Either can give etching, which may or may not be real. Where DFT's layers of a compound film's own elements, or of Al or Zn, gather into islands, atoms also pass straight between those and the solids, which can speed etching as well as growth, though a step's values are a lone adatom's. Other atoms first have to leave theirs.", "simulation": "Our own mean-field rate equations, with 15 sites a nm² and nothing fitted to measurements, ran from the clean face for up to 100 cycles. Residues can go on building up for thousands, so even a growth that isn't marked as still changing may later fall, or stop. By-products never return, one with a metal, Si or B but no C or H leaves no faster than its vapour pressure in that functional allows (where it isn't also a reactant, and the calculated solids and 100 Pa of O2 can make it up; RPBE's is often many powers of ten above the others', and can give false etching), and the face keeps its structure. In a cycle, residues stay on top and block the face, and a solid that their chemical potentials favour is only noted. The precursor was also run by itself, on the steps that all its cycles on this face share, and once more with its metal's carbides, nitrides, oxides and phosphides free to grow and one atomic layer of the film within reach. Any carbon of its own can also become graphite, with no barrier, in a third such run, and in no other. In those three its own O, and its N except on a nitride, are crowded as its other fragments are. No other solid has a surface of its own, so the model can miss the growth of an oxide that ends a real window. The cycles ended sooner only where they repeated exactly, or were very slow to integrate. Any others are marked as still changing if their deposit varied by over 5% plus 0.005 atoms a nm² in the last 30, unless they swing. A swing's mean can depend on the time steps. Bare foreign adatoms that are under 1e-20 a site name no solid, unless the face also holds islands of them, or bare carbon chains. A gas whose solids weren't calculated is assumed to have another halide's vapour pressure: IrCl3 takes IrI3's. In rev-vdW-DF2 at 300 °C, 37 pairs of one metal's like chlorides, bromides and iodides, of which at least one was under 100 Pa, differed by a mean 0.8 powers of ten (6% of the free energy of vaporisation), and Mo's and Rh's fluorides by up to 4.", "crowding": "A fragment's binding weakens as in DFT's layers of it, or of one with the same two or more atoms other than H, and steeply beyond the densest, which a small cell can make too sharp for a large ligand. Any other, and NH3, is raised by the layer's spreading pressure times its van der Waals footprint, and if it's volatile by at most its binding. Any attraction in DFT's layers is left out, unless single atoms gather into islands. A gas with a calculated vapour pressure counts as volatile above 1e-4 Pa, a sharp switch that can itself start or stop the growth. Only this cycle's own layers lend their curves, so another cycle on this face may crowd the same fragment differently. A molecule that may lie on top of the layer takes almost no room, so one that evaporates slowly can pile up past a layer. A metal complex's saddle is raised as its reactants are, and any other by the mean of its two sides. There are no hydrogen bonds between unlike species, so NH3 and H2O are hindered too much. In 5678 of our rev-vdW-DF2 calculations of a fragment or a saddle in a layer of another, made after this rule was chosen, the mean rise was 0.52 eV, and 0.80 eV by this rule, whose mean error was 0.50 eV (77% of the rises' mean size). 40% of those layers were of O, CO, Cl or F, and 75% on pure metals. A full layer can jam, since a step's products need their whole size in it, which can give a false lack of growth. Growth can be very sensitive to those sizes: making one residue 7% smaller cut one cycle's a hundredfold, and giving fragments that differ only in H their own sizes, in place of one, moved some onsets by over 200 K, in several functionals alike. The model also assumes that H crowds only H, that bare metal atoms crowd only each other, that a co-reactant's own O, N, halogen, Si, B, Al or Zn species crowd only each other (but for O beside a halide or oxide precursor), and that all the rest crowd each other. In DFT's layers those groups do crowd each other. The assumption stands in for a real layer's defects and for reactions on top of it, so the groups' amounts can add up to more than a real face holds. One further run has a single group. Where a layer was calculated in two cells, and its lone fragment binds more strongly in the wider one than in the narrower, that gain is left out, as is any smaller repulsion."}, "checks_against_measurements": ["This model missed our pass mark against published processes (70% of each outcome right, and temperatures within 50 K, better than guessing their median and 75% in order). So did an earlier version, whose cases guided its changes. It ran at its own doses, on flat faces, and is fitted to no case, but wasn't built blind to any. Growth counted, self-limited or not, at any temperature that the paper tried, unless one foreign solid stayed favoured. The figures are rev-vdW-DF2's. Its new cases are too few for a pass. Of 6 processes that grew the metal, it grew it in 3, but all of those are just old cases with one more dose. In 6 that grew an oxide or a nitride, it grew no metal, but nothing else either. For 7 precursors, its temperatures of decomposition were a mean 219 K from the published ones (42% of the absolute temperature; +162 K with its sign), or 120 K (23%; +40 K) if their carbon can become graphite, against 85 K for guessing their median. Many of the published ones are only upper bounds, and one is disputed. On the old cases, which are no test of the changes, it grew the metal in 19 of the 24 that did (RPBE in 4, and rev-vdW-DF2 in 2 if every adsorbate crowds every other), and wrongly in 3 of the 11 that didn't. It was off by 78 K (16%; +58 K) in 18 lowest reported temperatures of growth, against 47 K for guessing, and by 267 K (50%; +255 K) in 8 of decomposition, or 126 K (24%; +37 K) with graphite, against 86 K. Temperatures outside 50 to 650 °C count as those ends, and without graphite 9 of the 15 precursors didn't decompose below 650 °C. Most of the processes that grew the metal burn the ligands of Ru, Rh or Ir, and none confirms the model's growth from a chloride, or of a silicide or an aluminide.", "Against the tabulated enthalpies of 26 whole reactions of 12 precursors (halides, carbonyls and RuO₄), for each molecule of precursor, the mean absolute error was 1.57 eV (47% of the mean size) in rev-vdW-DF2, 1.59 (47%) in r²SCAN+rVV10, 1.94 (57%) in optB88-vdW and 1.76 (52%) in RPBE. Every one was too far uphill in every method, so the methods' spread doesn't show this error. VASP repeated three of them in all but RPBE, and was a further 0.05 to 0.36 eV uphill (2% to 13% of the error). In rev-vdW-DF2, 93 differences between them of over 0.3 eV (5.1 on average) were 15% off, and 95% had the right sign. So rev-vdW-DF2 missed our pass mark (0.5 eV and 15%). For 3 that burn two precursors' ligands, the mean absolute error was 5.53 eV (8.9% of the mean size) in rev-vdW-DF2, 4.46 (7.1%) in r²SCAN+rVV10, 5.67 (9.1%) in optB88-vdW and 4.88 (7.8%) in RPBE. So rev-vdW-DF2 missed our pass mark (the same).", "Against 15 barriers of small molecules on Ru, Rh, Ir and NiAl, derived from measurements (three are those of functionals that match molecular beams, one of them RPBE), the mean absolute error was 0.41 eV (46% of the mean size) in rev-vdW-DF2, 0.50 (55%) in r²SCAN+rVV10, 0.35 (39%) in optB88-vdW and 0.16 (18%) in RPBE. On average rev-vdW-DF2 put the 7 from the gas 0.56 eV (77%) too low, the 5 splittings on the surface 0.29 eV (31%) too low and the 3 recombinations 0.28 eV (22%) too high. In rev-vdW-DF2, 29 differences between them of over 0.2 eV (0.87 on average) were 58% off, and 86% had the right sign. So rev-vdW-DF2 missed our pass mark (0.2 eV and 25%, with differences under 50% off and 85% right in sign). RPBE met it. Trends between faces are barely tested. No measured case had a halogen, a precursor or a large ligand, or was on Mo or a silicide.", "Against 9 binding energies of H, O and small molecules on Ru, Rh and Ir, derived from measurements, the mean absolute error was 0.33 eV (29% of the mean size) in rev-vdW-DF2, 0.49 (43%) in r²SCAN+rVV10, 0.33 (29%) in optB88-vdW and 0.29 (25%) in RPBE. In rev-vdW-DF2, all of them were too strong. RPBE's error is mostly that of NH₃ and two alkanes, which it binds too weakly or not at all. In rev-vdW-DF2, 7 differences between them of over 0.2 eV (0.61 on average) were 25% off, and 100% had the right sign. So rev-vdW-DF2 missed our pass mark (0.2 eV and 25%, with differences under 50% off and 85% right in sign). Trends between faces are barely tested. No measured case had a halogen, a precursor or a large ligand, or was on Mo or a compound."], "this_network": {"fragments": 74, "steps": {"with a saddle": 99, "with an estimated top": 2, "dropped, since a fragment of theirs falls apart by itself": 1}, "layers": 11}, "how_steps_are_given": "Each functional's list is the reaction energy and the barrier (electronic, in eV), and log10 of the rate constant per second at 200, 300 and 400 °C. All are for the bare face, and count from reactants that lie apart, so crowding changes them. A rate is the constant times each reactant's coverage, and a landing's is for one site at its dose's pressure. The bonds and the prefactor are rev-vdW-DF2's, and the prefactor goes with the electronic barrier at 300 °C. The lists of fastest steps rank only scissions, chosen transfers and desorption, and not additions or most other reverse steps, which may be faster.", "cycle": {"simulation": "rev-vdW-DF2's at 100 °C", "outcome": "self-limited growth", "its last cycle's balance for each Ir atom, to two figures, without traces but with side reactions, which an endless supply of gas can make huge": "IrCl(CO)3(g) + 3e+06 chd(g) → Ir(s) + 1600 cyclo[CH2CH2CH2CH2CHCH](g) + 3e+06 C6H6(g) + 3 CO(g) + 3e+06 H2(g) + HCl(g)", "route": "One closed route along that cycle's net flows, for one unit of Ir. Others run beside it, so its net reaction needn't be the balance.", "net": {"reaction": "IrCl(CO)3(g) + 1/2 chd(g) → Ir(s) + 1/2 C6H6(g) + 3 CO(g) + HCl(g)", "electronic energy, and free energy at 200, 300 and 400 °C with each gas at 1 bar, in eV": {"rev-vdW-DF2": [1.84, -0.31, -0.7, -1.1], "r²SCAN+rVV10": [1.96, -0.19, -0.58, -0.98], "optB88-vdW": [1.86, -0.28, -0.68, -1.07], "RPBE": [1.9, -0.24, -0.64, -1.03]}, "agreement": "The functionals agree on the sign at 300 °C, where they differ by up to 0.12 eV, or 18% of its mean size.", "by_other_methods": {"about": "Enthalpy at 298 K, partly from measurement. The gases and the solid's free atoms are in each method, in Gaussians, with rev-vdW-DF2's vibrations. The atoms condense by their elements' measured enthalpies of sublimation (CRC Handbook, 2000), and a compound forms from its elements in rev-vdW-DF2. It has no spin–orbit coupling, whose lowering of a heavy atom would put deposition further downhill. No rate or simulation uses it. Against the tabulated enthalpies of 12 reductions of gaseous halides and oxides by H₂, the mean absolute error was 0.46 eV (20% of the mean size) in ωB97M-V, 0.55 (23%) in ωB97M(2) and 0.35 (15%) in CCSD(T). So ωB97M-V missed our pass mark (0.5 eV and 15%). On the 26 reactions by which the slabs' methods were checked, the mean absolute error was 0.72 eV (21% of the mean size) in ωB97M-V, 0.85 (25%) in ωB97M(2) and 0.32 (9.4%) in CCSD(T). On the 3 that burn ligands, the mean absolute error was 1.68 eV (2.7% of the mean size) in ωB97M-V, 1.68 (2.7%) in ωB97M(2) and 0.32 (2.1%) in CCSD(T) (on the 1 that gave a value). No scored case had Rh or Ir.", "enthalpy_at_25_°C_eV": {"CCSD(T)": 1.18, "ωB97M-V": 0.93, "ωB97M(2)": 1.67}}}, "doses": [{"dose": "IrCl(CO)3", "sum": "IrCl(CO)3(g) → IrCl* + 3 CO(g)", "steps": [{"step": "IrCl(CO)3(g) → IrCl(CO)3*", "rev-vdW-DF2": [-3.33, 0.0, 3.7, 3.6, 3.6], "r²SCAN+rVV10": [-3.95, 0.0, 3.7, 3.6, 3.6], "optB88-vdW": [-3.24, 0.0, 3.7, 3.6, 3.6], "RPBE": [-1.56, 0.0, 3.7, 3.6, 3.6]}, {"step": "IrCl(CO)3* → IrCl(CO)2* + CO*, with no saddle by assumption", "note": "Many starts of IrCl(CO)3* fell apart as they relaxed on the learned potential PET-MAD, so the simulation lets it split and rejoin with no saddle, beside any path that has one. DFT didn't test that.", "reaction_energy_eV": {"rev-vdW-DF2": -0.59, "r²SCAN+rVV10": -0.6, "optB88-vdW": -0.61, "RPBE": -0.77}}, {"step": "IrCl(CO)2* → IrCl(CO)* + CO*", "rev-vdW-DF2": [-0.39, 0.41, 8.8, 9.6, 10.1], "r²SCAN+rVV10": [-0.48, 0.4, 9.0, 9.7, 10.2], "optB88-vdW": [-0.37, 0.41, 8.9, 9.6, 10.2], "RPBE": [-0.35, 0.41, 8.9, 9.6, 10.2], "bonds_at_the_saddle": "Ir–C 3.17 Å", "log10_prefactor": 13.2}, {"step": "IrCl(CO)* → IrCl* + CO*", "rev-vdW-DF2": [-0.28, 0.41, 9.0, 9.8, 10.3], "r²SCAN+rVV10": [-0.27, 0.46, 8.5, 9.4, 10.0], "optB88-vdW": [-0.31, 0.37, 9.4, 10.1, 10.6], "RPBE": [-0.58, 0.18, 11.5, 11.8, 12.0], "bonds_at_the_saddle": "Ir–C 2.63 Å", "log10_prefactor": 13.4}, {"step": "CO* → CO(g)", "times": "3", "rev-vdW-DF2": [2.18, 2.18, -6.5, -2.7, 0.0], "r²SCAN+rVV10": [2.43, 2.43, -9.2, -4.8, -1.8], "optB88-vdW": [2.13, 2.13, -6.0, -2.3, 0.4], "RPBE": [1.8, 1.8, -2.5, 0.7, 2.9], "log10_prefactor": 16.5}]}, {"dose": "chd", "sum": "IrCl* + 1/2 chd(g) → Ir(s) + 1/2 C6H6(g) + HCl(g)", "steps": [{"step": "chd(g) → chd*", "times": "1/2", "rev-vdW-DF2": [-2.53, 0.0, 5.0, 4.9, 4.9], "r²SCAN+rVV10": [-2.96, 0.0, 5.0, 4.9, 4.9], "optB88-vdW": [-2.38, 0.0, 5.0, 4.9, 4.9], "RPBE": [-0.81, 0.0, 5.0, 4.9, 4.9]}, {"step": "chd* → cyclo[CH2CHCHCHCHCH]* + H*", "times": "1/2", "rev-vdW-DF2": [-0.48, 0.44, 9.2, 9.8, 10.3], "r²SCAN+rVV10": [-0.6, 0.4, 9.6, 10.2, 10.6], "optB88-vdW": [-0.42, 0.53, 8.2, 9.0, 9.6], "RPBE": [-0.35, 0.56, 7.9, 8.8, 9.4], "bonds_at_the_saddle": "C–H 1.48 Å", "log10_prefactor": 13.7}, {"step": "cyclo[CH2CHCHCHCHCH]* → C6H6* + H*", "times": "1/2", "rev-vdW-DF2": [-0.47, 0.44, 9.3, 9.9, 10.4], "r²SCAN+rVV10": [-0.54, 0.41, 9.6, 10.2, 10.6], "optB88-vdW": [-0.41, 0.54, 8.2, 9.0, 9.6], "RPBE": [-0.35, 0.55, 8.1, 9.0, 9.6], "bonds_at_the_saddle": "C–H 1.50 Å", "log10_prefactor": 13.8}, {"step": "C6H6* → C6H6(g)", "times": "1/2", "rev-vdW-DF2": [2.29, 2.29, -6.0, -1.8, 1.1], "r²SCAN+rVV10": [2.73, 2.73, -10.8, -5.8, -2.3], "optB88-vdW": [2.04, 2.04, -3.4, 0.3, 2.9], "RPBE": [0.5, 0.5, 13.0, 13.1, 13.1], "log10_prefactor": 18.3}, {"step": "IrCl(CO)3* → Ir(CO)3* + Cl*", "rev-vdW-DF2": [-0.18, 0.13, 11.3, 11.5, 11.7], "r²SCAN+rVV10": [-0.14, 0.19, 10.6, 11.0, 11.2], "optB88-vdW": [-0.15, 0.15, 11.1, 11.3, 11.5], "RPBE": [-0.35, 0.11, 11.5, 11.7, 11.8], "bonds_at_the_saddle": "Ir–Cl 2.79 Å", "log10_prefactor": 12.7}, {"step": "Ir(CO)3* → Ir(CO)2* + CO*", "rev-vdW-DF2": [-0.28, 0.08, 12.1, 12.2, 12.3], "r²SCAN+rVV10": [-0.33, 0.08, 12.0, 12.2, 12.3], "optB88-vdW": [-0.31, 0.05, 12.4, 12.5, 12.6], "RPBE": [-0.39, 0.05, 12.4, 12.5, 12.6], "bonds_at_the_saddle": "Ir–C 2.45 Å", "log10_prefactor": 12.9}, {"step": "Ir(CO)2* → Ir(CO)* + CO*", "rev-vdW-DF2": [-0.04, 0.29, 9.3, 9.8, 10.2], "r²SCAN+rVV10": [-0.11, 0.22, 10.0, 10.4, 10.7], "optB88-vdW": [-0.03, 0.3, 9.2, 9.7, 10.1], "RPBE": [0.04, 0.43, 7.8, 8.6, 9.2], "bonds_at_the_saddle": "Ir–C 2.98 Å", "log10_prefactor": 12.4}, {"step": "Ir(CO)* → Ir* + CO*", "rev-vdW-DF2": [0.11, 0.48, 7.4, 8.2, 8.8], "r²SCAN+rVV10": [0.08, 0.45, 7.6, 8.4, 9.0], "optB88-vdW": [0.12, 0.52, 6.9, 7.9, 8.5], "RPBE": [0.26, 0.73, 4.7, 6.0, 7.0], "bonds_at_the_saddle": "Ir–C 2.27 Å", "log10_prefactor": 12.4}, {"step": "IrCl* + CO* → IrCl(CO)*", "rev-vdW-DF2": [0.28, 0.69, 5.4, 6.6, 7.5], "r²SCAN+rVV10": [0.27, 0.73, 5.0, 6.3, 7.2], "optB88-vdW": [0.31, 0.67, 5.5, 6.8, 7.6], "RPBE": [0.58, 0.76, 4.6, 6.0, 7.0], "bonds_at_the_saddle": "Ir–C 2.63 Å", "log10_prefactor": 12.7}, {"step": "IrCl(CO)* + CO* → IrCl(CO)2*", "rev-vdW-DF2": [0.39, 0.8, 4.6, 6.1, 7.1], "r²SCAN+rVV10": [0.48, 0.88, 3.8, 5.4, 6.6], "optB88-vdW": [0.37, 0.78, 4.9, 6.3, 7.3], "RPBE": [0.35, 0.75, 5.1, 6.5, 7.5], "bonds_at_the_saddle": "Ir–C 3.17 Å", "log10_prefactor": 13.1}, {"step": "IrCl(CO)2* + CO* → IrCl(CO)3*, with no saddle by assumption", "note": "Many starts of IrCl(CO)3* fell apart as they relaxed on the learned potential PET-MAD, so the simulation lets it split and rejoin with no saddle, beside any path that has one. DFT didn't test that.", "reaction_energy_eV": {"rev-vdW-DF2": 0.59, "r²SCAN+rVV10": 0.6, "optB88-vdW": 0.61, "RPBE": 0.77}}, {"step": "Cl* + H* → HCl*", "rev-vdW-DF2": [1.17, 1.19, 1.1, 3.2, 4.7], "r²SCAN+rVV10": [1.36, 1.38, -1.0, 1.5, 3.3], "optB88-vdW": [1.11, 1.14, 1.6, 3.6, 5.1], "RPBE": [0.96, 1.01, 2.9, 4.8, 6.1], "bonds_at_the_saddle": "Cl–H 1.37 Å", "log10_prefactor": 13.7}, {"step": "HCl* → HCl(g)", "rev-vdW-DF2": [0.27, 0.27, 11.3, 11.7, 11.9], "r²SCAN+rVV10": [0.39, 0.39, 10.0, 10.6, 11.0], "optB88-vdW": [0.28, 0.28, 11.3, 11.6, 11.9], "RPBE": [-0.22, 0.0, 13.0, 13.1, 13.1], "log10_prefactor": 14.1}, {"step": "Ir* → Ir(s)", "reaction_energy_eV": {"rev-vdW-DF2": -1.83, "r²SCAN+rVV10": -1.93, "optB88-vdW": -1.73, "RPBE": -1.72}}]}]}, "competing_reactions": {"fastest_steps_of_each_reactant_and_ligand": {"IrCl(CO)3*": [{"step": "IrCl(CO)3* → IrCl(CO)2* + CO*", "rev-vdW-DF2": [-0.59, 0.02, 12.4, 12.5, 12.5], "r²SCAN+rVV10": [-0.6, 0.02, 12.4, 12.4, 12.5], "optB88-vdW": [-0.61, 0.03, 12.4, 12.4, 12.4], "RPBE": [-0.77, 0.02, 12.4, 12.5, 12.5], "bonds_at_the_saddle": "Ir–C 2.74 Å", "log10_prefactor": 12.7}, {"step": "IrCl(CO)3* → Ir(CO)3* + Cl*", "values": "as above"}, {"step": "IrCl(CO)3* + H* → Ir(CO)3* + HCl*", "rev-vdW-DF2": [1.0, 1.1, 2.3, 4.2, 5.6], "r²SCAN+rVV10": [1.22, 1.29, 0.2, 2.6, 4.2], "optB88-vdW": [0.96, 1.11, 2.1, 4.1, 5.6], "RPBE": [0.6, 0.95, 3.9, 5.6, 6.8], "bonds_at_the_saddle": "Ir–Cl 3.61 Å, Cl–H 1.36 Å", "log10_prefactor": 13.9}, {"step": "IrCl(CO)3* → IrCl(CO)3(g)", "rev-vdW-DF2": [3.33, 3.33, -16.6, -10.5, -6.3], "r²SCAN+rVV10": [3.95, 3.95, -23.2, -16.0, -11.0], "optB88-vdW": [3.24, 3.24, -15.6, -9.7, -5.6], "RPBE": [1.56, 1.56, 2.3, 5.0, 6.9], "log10_prefactor": 18.7}], "chd*": [{"step": "chd* → cyclo[CH2CHCHCHCHCH]* + H*", "values": "as above"}, {"step": "chd* → chd(g)", "rev-vdW-DF2": [2.53, 2.53, -7.9, -3.2, 0.0], "r²SCAN+rVV10": [2.96, 2.96, -12.5, -7.0, -3.3], "optB88-vdW": [2.38, 2.38, -6.3, -1.9, 1.1], "RPBE": [0.81, 0.81, 10.5, 11.9, 12.9], "log10_prefactor": 19.0}], "CO*": [{"step": "CO* → CO(g)", "values": "as above"}, {"step": "CO* → C* + O*", "rev-vdW-DF2": [1.25, 3.12, -20.5, -14.8, -10.8], "r²SCAN+rVV10": [1.18, 3.24, -21.8, -15.9, -11.8], "optB88-vdW": [1.36, 3.23, -21.7, -15.8, -11.7], "RPBE": [1.66, 3.49, -24.5, -18.1, -13.6], "bonds_at_the_saddle": "C–O 1.82 Å", "log10_prefactor": 12.6}]}, "the_precursor_alone": {"about": "One dose and purge of the precursor on the clean face at 400 °C, in rev-vdW-DF2's simulation.", "gases_given_off_less_taken_up_per_nm2": {"CO(g)": 6700, "IrCl(CO)3(g)": -2200, "Cl2(g)": 1100, "Cl(g)": 0.019}, "left_on_each_nm2": {"Cl*": 7.8}, "doubt": "For its gases to leave at 400 °C, the model's crowding has to weaken their binding: Cl2's by at least 1.3 eV. On a real face they may stay, or react in another way.", "one_of_its_routes": "IrCl(CO)3(g) → Ir(s) + 1/2 Cl2(g) + 3 CO(g)", "steps": [{"step": "IrCl(CO)3(g) → IrCl(CO)3*", "values": "as above"}, {"step": "IrCl(CO)3* → IrCl(CO)2* + CO*, with no saddle by assumption", "values": "as above"}, {"step": "IrCl(CO)2* → IrCl(CO)* + CO*", "values": "as above"}, {"step": "IrCl(CO)* → IrCl* + CO*", "values": "as above"}, {"step": "IrCl* → Ir* + Cl*", "rev-vdW-DF2": [0.87, 1.1, 0.7, 2.8, 4.2], "r²SCAN+rVV10": [0.85, 1.14, 0.4, 2.5, 4.0], "optB88-vdW": [0.91, 1.09, 0.9, 2.9, 4.3], "RPBE": [1.25, 1.41, -2.5, 0.1, 2.0], "bonds_at_the_saddle": "Ir–Cl 3.48 Å", "log10_prefactor": 12.5}, {"step": "CO* → CO(g)", "times": "3", "values": "as above"}, {"step": "2 Cl* → Cl2(g)", "times": "1/2", "note": "No minimum was found for Cl2*, whose pieces stand for it.", "rev-vdW-DF2": [3.61, 3.61, -22.0, -15.5, -10.9], "r²SCAN+rVV10": [4.18, 4.18, -28.1, -20.5, -15.2], "optB88-vdW": [3.5, 3.5, -20.9, -14.6, -10.1], "RPBE": [2.54, 2.54, -10.6, -6.1, -2.9], "log10_prefactor": 16.2}, {"step": "Ir* → Ir(s)", "values": "as above"}]}, "by_thermodynamics": {"about": "Each reactant's most favourable overall reaction by itself or with the film, whatever its rate, among the calculated solids and this network's gases, by rev-vdW-DF2's free energy at 300 °C.", "IrCl(CO)3": {"reaction": "IrCl(CO)3(g) → Ir(s) + 3/2 C(s) + 3/2 CO2(g) + 1/2 Cl2(g)", "electronic energy, and free energy at 200, 300 and 400 °C with each gas at 1 bar, in eV": {"rev-vdW-DF2": [-1.01, -1.26, -1.31, -1.36], "r²SCAN+rVV10": [-1.0, -1.25, -1.3, -1.35], "optB88-vdW": [-0.83, -1.08, -1.13, -1.18], "RPBE": [-0.26, -0.51, -0.56, -0.61]}, "agreement": "The functionals agree on the sign at 300 °C, where they differ by up to 0.75 eV, or 70% of its mean size."}, "chd": {"reaction": "chd(g) → 4 C(s) + 2 CH4(g)", "electronic energy, and free energy at 200, 300 and 400 °C with each gas at 1 bar, in eV": {"rev-vdW-DF2": [-2.61, -3.19, -3.29, -3.38], "r²SCAN+rVV10": [-2.76, -3.33, -3.44, -3.53], "optB88-vdW": [-2.65, -3.22, -3.32, -3.42], "RPBE": [-2.14, -2.71, -2.81, -2.91]}, "agreement": "The functionals agree on the sign at 300 °C, where they differ by up to 0.63 eV, or 20% of its mean size."}}, "decomposition_in_the_gas": {"method": "Single points in Gaussian bases in our DFT code, on PBE0-D3(BJ) structures, for the single steps that a search with the learned potential OrbMol-v2 found likeliest. Saddles have transition-state theory's rates, and bonds that break without one a ceiling, from rejoining at every collision. The rates are for 10 Pa of the vapour in 100 Pa of N2, and are forward ones alone, so less is lost where the products rejoin. Surfaces, chains and routes of several steps aren't counted, and can be far faster. Against 5 measured rates of silanes' and aluminium alkyls' eliminations at high pressure, the rates were off by a mean factor of 18.1 in ωB97M-V, 19.8 in PBE0-D3(BJ) and 86.0 in r²SCAN-D4. As free-energy barriers, in ωB97M-V, 8 differences between them of over 0.2 eV (0.68 on average) were 29% off, and 100% had the right sign. So ωB97M-V missed our pass mark (tenfold, with differences under 50% off and 85% right in sign). No transition metal's rate was checked, nor the slowing at low pressure. These rates aren't in the simulation.", "IrCl(CO)3": {"fastest_at_400_°C": "IrCl(CO)3 → IrCl(CO)2 + CO", "log10 of a ceiling on the calculated channels' forward rate per second at 200, 300 and 400 °C": {"ωB97M-V": [0.7, 2.7, 3.9], "PBE0-D3(BJ)": [-0.1, 2.1, 3.5], "r²SCAN-D4": [0.0, 2.2, 3.6], "ωB97M(2)": [0.2, 2.4, 3.7], "CCSD(T)": [1.0, 2.9, 4.1]}}, "chd": {"fastest_at_400_°C": "chd → cyclo[CH2CHCHCHCHCH] + H", "doubts": ["A molecule with a ring or a multiple bond often falls apart fastest by a shift of hydrogen, a retro-ene step or its ring's opening, which the total lacks."], "log10 of a ceiling on the calculated channels' forward rate per second at 200, 300 and 400 °C": {"ωB97M-V": [-17.9, -11.9, -7.6], "PBE0-D3(BJ)": [-15.8, -10.2, -6.2], "r²SCAN-D4": [-14.8, -9.3, -5.4], "ωB97M(2)": [-18.4, -12.3, -7.9], "CCSD(T)": [-18.5, -12.3, -8.0]}}}}, "simulated_growth": {"about": "Simulated every 25 °C. Growth is the metal's atoms a nm² in the last cycle, and counts from 0.15. It's unlimited, as in chemical vapour deposition, if it's over 30 or if a dose of the precursor by itself still deposits over a quarter as much after 200 to 1,900 s of it, on the shared steps, which lack any traps or routes that this cycle's add. That deposit may then still be changing, by tenfold or more. What one reactant deposits otherwise is named at about that share, and etching is a net loss of the metal. Such rates assume an endless supply of gas. Self-limited growth needn't be saturated, since the cycle may clear the residues that stop a reactant by itself. A window is where growth is self-limited, the metal's share of the deposit is within 9 at.% of the film's, the precursor doesn't go on depositing with its residues, and no foreign solid is named. One is named only if it's favoured at the end of every dose (in unlimited growth, of the precursor's), among the elements and the incomplete set of compounds, nearly all binary, that were calculated. The face also has to hold over one atom a nm² of each of its foreign elements, even if only in whole ligands, so a solid may be favoured within a window too. Of several, the one that gains most for each of its atoms is named, though another may be more stable. All four functionals put every checked deposition from a halide, a carbonyl or RuO4 too far uphill, by about half of its enthalpy's mean size, so a lack of growth, or etching, may be false even where they agree.", "doubt": "The precursor's carbon has no sink in the model's main runs, so any that stays shuts the face, and limits the growth by assumption. A lack of deposition by the precursor alone, or a window's upper end, is therefore no sign that it's stable. In the other limit, if its carbon can also become graphite with no barrier, which may be too easy, the precursor alone first goes on depositing at 200 °C in rev-vdW-DF2. Only bare C atoms and chains become graphite, so any other fragments can jam the face, and delay that by over 100 K. IrCl3 (which is assumed to be as volatile as IrI3) leaves as fast as its vapour pressure in the model allows at 525 to 600 °C in rev-vdW-DF2; 575 to 650 °C in r²SCAN+rVV10; 550 to 650 °C in optB88-vdW. That rate is an upper bound, and the pressure can be several powers of ten off, so any etching, onset or end of growth there is unsure. At 200 °C in optB88-vdW the face grows under a layer of IrCl3*, whose volatility is assumed and whose size is rough, so that growth may be false.", "rev-vdW-DF2": {"outcomes": {"50 to 75 °C": "no growth of Ir", "100 °C": "self-limited growth", "125 to 175 °C": "no growth of Ir, with solid C favoured", "200 °C": "no growth of Ir", "225 °C": "no growth of Ir, with solid C favoured", "250 to 650 °C": "unlimited growth, with solid C favoured"}, "°C": [100, 150, 200, 250, 300, 350, 400], "Ir in a cycle": [0.52, 0.049, 0.076, 0.2, 2.1, 7.2, 66], "Ir from the precursor alone, with no sink for its carbon": [0.019, 0, 0.16, 3.2, 39, 340, 2200], "Ir from the precursor alone, if its residues can form solids, and its carbon graphite, with no barrier": [0.019, 0, 0.16, 3.2, 39, 340, 2200], "earlier_cycles_that_did_grow_where_the_last_doesn't,_if_ten_or_more": {"125 °C": 13, "150 °C": 24, "175 °C": 13}, "C left in broken ligands by its first dose": [0, 0, 0, 0, 0, 0, 0], "at_75_°C_where_the_cycles_give_no_growth": {"left_on_each_nm2": {"CO*": 6.1, "IrCl*": 1.2, "H*": 0.86, "Ir(CO)3*": 0.27}}}, "r²SCAN+rVV10": {"outcomes": {"50 to 100 °C": "no growth of Ir", "125 °C": "self-limited growth", "150 to 175 °C": "no growth of Ir, with solid C favoured", "200 °C": "no growth of Ir", "225 °C": "no growth of Ir, with solid C favoured", "250 °C": "no growth of Ir", "275 °C": "no growth of Ir, with solid C favoured", "300 to 650 °C": "unlimited growth, with solid C favoured"}, "°C": [100, 150, 200, 250, 300, 350, 400], "Ir in a cycle": [0.041, 0.049, 0.082, 0.087, 0.18, 1.5, 4.4], "Ir from the precursor alone, with no sink for its carbon": [0.021, 0, 0.0072, 0.16, 2.5, 26, 190], "Ir from the precursor alone, if its residues can form solids, and its carbon graphite, with no barrier": [0.021, 0, 0.0072, 0.16, 2.5, 26, 190], "still_changing_in_the_last_cycle": "175 and 475 °C", "earlier_cycles_that_did_grow_where_the_last_doesn't,_if_ten_or_more": {"150 °C": 15, "175 °C": 65, "200 °C": 29, "225 °C": 10}, "C left in broken ligands by its first dose": [0, 0, 0, 0, 0, 0, 0], "at_100_°C_where_the_cycles_give_no_growth": {"left_on_each_nm2": {"CO*": 7.6, "H*": 3.6, "IrCl*": 1.1}}}, "optB88-vdW": {"outcomes": {"50 to 75 °C": "no growth of Ir", "100 °C": "self-limited growth, with solid C favoured", "125 to 175 °C": "no growth of Ir, with solid C favoured", "200 °C": "unlimited growth", "225 °C": "no growth of Ir, with solid C favoured", "250 to 650 °C": "unlimited growth, with solid C favoured"}, "°C": [100, 150, 200, 250, 300, 350, 400], "Ir in a cycle": [0.55, 0.055, 0.24, 0.2, 1.6, 16, 97], "Ir from the precursor alone, with no sink for its carbon": [0.029, 0, 0.14, 2.8, 34, 300, 2000], "Ir from the precursor alone, if its residues can form solids, and its carbon graphite, with no barrier": [0.029, 0, 0.14, 2.8, 34, 300, 2000], "still_changing_in_the_last_cycle": "125 °C", "earlier_cycles_that_did_grow_where_the_last_doesn't,_if_ten_or_more": {"125 °C": 61, "150 °C": 13}, "C left in broken ligands by its first dose": [0, 0, 0, 0, 0, 0, 0], "at_75_°C_where_the_cycles_give_no_growth": {"left_on_each_nm2": {"IrCl*": 4.5, "CO*": 1.4, "H*": 0.17, "IrCl2*": 0.14}, "most_limiting_step": "The face is still slowly filling with Cl, of which the doses remove less than they bring."}}, "RPBE": {"outcomes": {"50 to 175 °C": "no growth of Ir", "200 to 625 °C": "unlimited growth", "650 °C": "unlimited growth, with solid C favoured"}, "°C": [100, 150, 200, 250, 300, 350, 400], "Ir in a cycle": [0, 0.0068, 0.39, 5.5, 19, 120, 690], "Ir from the precursor alone, with no sink for its carbon": [0, 0, 0.13, 2.8, 19, 120, 700], "Ir from the precursor alone, if its residues can form solids, and its carbon graphite, with no barrier": [0, 0, 0.13, 2.8, 19, 120, 700], "C left in broken ligands by its first dose": [0, 0, 0, 0, 0, 0, 0], "at_175_°C_where_the_cycles_give_no_growth": {"left_on_each_nm2": {"IrCl*": 5.4, "IrCl2*": 0.065}, "most_limiting_step": "IrCl* → Ir* + Cl*, in the dose and purge of chd. Its barrier on the bare face is 1.41 eV. Made ten times faster both ways, it raises the growth a few cycles later from 0.057 to 0.55, the most of 7 tried that pile up no residue. Over the last 20 of 200 more cycles the mean growth is 0.55 with that haste, and 0.057 without. It makes a bare adatom, which real growth may not need."}}, "rev-vdW-DF2, if every adsorbate crowds every other": {"50 to 75 °C": "no growth of Ir", "100 °C": "self-limited growth", "125 to 150 °C": "self-limited growth, with solid C favoured", "175 °C": "self-limited growth", "200 °C": "unlimited growth", "225 to 650 °C": "unlimited growth, with solid C favoured"}, "rev-vdW-DF2, if a metal atom can join or leave the film with one halogen, as at a kink": {"50 to 75 °C": "self-limited growth", "100 to 150 °C": "no growth of Ir, with solid C favoured", "175 to 650 °C": "unlimited growth, with solid C favoured"}}, "one_simulated_cycle": {"about": "Cycle 86 of rev-vdW-DF2's simulation at 100 °C, on each nm². Only the largest amounts are given.", "doses": [{"dose": "IrCl(CO)3", "gases_given_off_less_taken_up": {"CO(g)": 1.4, "IrCl(CO)3(g)": -0.53, "H2(g)": 0.04}, "left_after_its_purge": {"CO*": 5.9, "IrCl*": 1.7, "IrCl2*": 0.077, "IrCl(CO)2*": 0.077, "H*": 0.058}}, {"dose": "chd", "gases_given_off_less_taken_up": {"chd(g)": -1600000, "C6H6(g)": 1600000, "H2(g)": 1600000, "cyclo[CH2CH2CH2CH2CHCH](g)": 850, "HCl(g)": 0.52, "CO(g)": 0.11, "IrCl(CO)3(g)": 0.0051}, "left_after_its_purge": {"CO*": 5.9, "IrCl*": 1.4, "H*": 0.14}}]}, "simulated_window_up_to_400_°C": {"rev-vdW-DF2": "100 °C", "r²SCAN+rVV10": "125 °C", "optB88-vdW": "none", "RPBE": "none", "agreement": "The functionals disagree on whether there is one.", "rev-vdW-DF2, if every adsorbate crowds every other": "100 and 175 °C", "rev-vdW-DF2, if a metal atom can join or leave the film with one halogen, as at a kink": "50 to 75 °C", "what the precursor's own deposition leaves of each window if its carbon can also become graphite with no barrier": {"rev-vdW-DF2": "100 °C", "r²SCAN+rVV10": "125 °C"}, "self-limited growth, without the window's other conditions": {"rev-vdW-DF2": "100 °C", "r²SCAN+rVV10": "125 °C", "optB88-vdW": "100 °C", "RPBE": "none"}}}